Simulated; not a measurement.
{"formula": "BaSrCu2O4", "space_group": "P4/mmm", "property": "effective masses", "method": {"name": "r²SCAN without spin–orbit coupling or phonons, as the bare bands' conductivity masses, averaged over each edge's carriers at 300 K", "program": "The DFT code and BoltzTraP2 26.3.1", "known_error": "Our tests don't cover masses that fail their checks, or that are from a gap under 0.1 eV."}, "notes": ["Carrier masses, by BoltzTraP2 on the DFT code's bands in r²SCAN without spin–orbit coupling, whose gap is 0.05 eV. They are averaged over the carriers in all of a band edge's valleys at 300 K, with one relaxation time. The figures in these notes are only a guide, and aren't given as values.", "Values are capped at 50 mₑ. A heavier mass is only rough, and the interpolation's noise can make it far too light.", "The remaining notes are on the crystal's structure and ground state.", "r²SCAN can choose the wrong magnetic order, or give one to a crystal that really has none."], "caution": "Some of these results are doubtful; see the notes after them.", "values": {"electron_mass_mₑ": null, "hole_mass_mₑ": null}, "structure": {"cell": {"a": 3.938, "c": 7.266}, "sites": [["Ba", "1a", 0, 0, 0], ["Sr", "1b", 0, 0, 0.5], ["Cu", "2h", 0.5, 0.5, 0.2695], ["O", "4i", 0, 0.5, 0.2662]], "relaxed_in": "r²SCAN", "starting_structure": "a calculated one from the Materials Project"}, "ground_state": {"method": "r²SCAN", "program": "dft", "energy_above_hull_meV_per_atom": 36, "magnetic_order": "antiferromagnetic"}, "notes_on_the_results": {"notes": ["Electrons: 0.51 mₑ in the ab plane and 10.7 along c, with a harmonic mean of 0.74. Their density-of-states mass, with all bands and valleys, is 1.92 mₑ. Two bands of one spin meet at the edge, to within 5 meV.", "Holes: 0.32 mₑ in the ab plane and 690 along c, with a harmonic mean of 0.47. Their density-of-states mass, with all bands and valleys, is 3.68 mₑ. Two bands of one spin meet at the edge, to within 5 meV.", "The magnetic cell is twice as large as the crystal's primitive cell. That folds the bands, so the next band can be the same one, brought from another wavevector.", "With a gap under 0.1 eV the masses are unsure, since a slight error in the levels could close it, or change a light mass greatly.", "The remaining notes are on the crystal's structure and ground state.", "Without a U, the gap in r²SCAN of a compound with moments on an open d shell can be several times too narrow."]}, "run_times": {"this_property": ["r²SCAN single point with band energies, 6 runs (16 atoms, 400 k-points, spin-polarised): from 16 s (bands at 39 k-points) to 36 s (bands at 320 k-points) on 16 vCPUs, summing to 2.8 min.", "BoltzTraP2, band interpolation and Boltzmann transport (16 atoms, 8 bands, 636 irreducible k-points): 15 s on 4 vCPUs (Intel Xeon).", "Together these used 46 vCPU-minutes."]}}